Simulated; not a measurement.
{"formula": "NiPd2", "space_group": "I4/mmm", "property": "relaxed structure and formation energy", "method": {"name": "r²SCAN", "program": "dft", "known_error": "On magnetic metals in our tests, it missed measured formation enthalpies by 0.08 eV per atom and volumes by 2% on average."}, "notes": ["A learned potential took the relaxation's first steps, and DFT finished it. No distortion of lower symmetry was looked for, except any that an order of spins or orbitals brings, so the crystal may be unstable against one.", "The hull is built from a list of measured and predicted phases of these elements, in the same method. Most of those were relaxed by a learned potential and then loosely by DFT, which in a few left the potential's cell as it was.", "In our tests the cohesive energies of 22 transition metals missed by 0.4 eV per atom on average, and a compound carries its elements' errors in proportion.", "The states at the Fermi level are averaged over about 0.1 eV.", "The formation energy is relative to ferromagnetic fcc Ni and fcc Pd (ferromagnetic in r²SCAN, unlike the real metal; the moments lower it by about 10 meV per atom).", "r²SCAN can give a metal moments that are too large, or that the real one lacks, and can choose the wrong order."], "structure": {"cell": {"a": 2.743, "c": 10.868}, "sites": [["Ni", "2a", 0, 0, 0], ["Pd", "4e", 0, 0, 0.3438]], "relaxed_in": "r²SCAN", "before_relaxation": {"source": "a calculated one from the Alexandria database", "space_group": "I4/mmm", "cell": {"a": 2.758, "c": 11.08}, "sites": [["Ni", "2a", 0, 0, 0], ["Pd", "4e", 0, 0, 0.3427]]}}, "values": {"formation_energy_eV_per_atom": -0.017, "energy_above_hull_meV_per_atom": 4, "cohesive_energy_eV_per_atom": 4.3, "band_gap_eV": 0.0, "states_at_fermi_level_per_eV_per_atom": 0.84, "unenhanced_sommerfeld_coefficient_mJ_per_K2_per_mol_of_atoms": 1.99, "density_g_per_cm3": 11.03, "volume_Å3_per_atom": 13.62, "magnetic_order": "ferromagnetic", "kind_of_order_is_decided_in_this_method": true, "net_moment_μB_per_formula_unit": 1.61, "dimensions_of_bonding": 3, "is_polar": false, "nearest_neighbours_Å": {"Ni–Pd": 2.58}, "neighbours": {"Ni": "8 Pd at 2.58 Å and 4 Ni at 2.74 Å [cuboctahedron]", "Pd": "4 Ni at 2.58 Å and 8 Pd (4 at 2.74 and 4 at 2.81 Å) [cuboctahedron]"}, "lowest_mixture_of_other_formulas": [{"formula": "NiPd3", "space_group": "P4/mmm", "share_of_atoms": 0.889, "formation_energy_eV_per_atom": -0.023, "structure_is_by_analogy": true}, {"formula": "Ni", "share_of_atoms": 0.111}], "energy_above_that_mixture_meV_per_atom": 4}, "notes_on_the_results": {"notes": ["Another structure of this formula, one built by analogy with a form of MnPd₂, in space group Pnma, lies 35 meV per atom above the crystal.", "The relaxed crystal is itself among the listed phases, one from Alexandria."]}, "run_times": {"relaxation_and_ground_state": ["The learned potential PET-OMat, first guess at the structure, which DFT may not use (3 atoms): 9 s on 4 vCPUs (AMD EPYC).", "r²SCAN single point, 11 runs: from 3 s (3 atoms, 1,125 k-points, light settings) to 35 s (6 atoms, 1,014 k-points, spin-polarised) on 4 vCPUs (AMD EPYC), summing to 3.5 min.", "r²SCAN single point, 3 runs (12 atoms, spin-polarised): from 19 s (288 k-points, light settings) to 34 s (1,600 k-points) on 16 vCPUs (AMD EPYC), summing to 77 s.", "r²SCAN relaxation (3 atoms, 1,125 k-points, spin-polarised, 6 steps): 58 s on 4 vCPUs (AMD EPYC).", "r²SCAN relaxation, 3 runs (spin-polarised): from 43 s (6 atoms, 1,014 k-points, 6 steps) to 79 s (3 atoms, 6,400 k-points, 6 steps) on 16 vCPUs (AMD EPYC), summing to 3.4 min.", "r²SCAN single point with band energies (3 atoms, 6,400 k-points, bands at 460 k-points, spin-polarised): 28 s on 16 vCPUs (AMD EPYC).", "Together these used 1.7 vCPU-hours."]}}